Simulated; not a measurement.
{"series": "Wet etching by H₃PO₄, with no further water molecules: Si–OSiH₃, with OH or F on the centre", "what_changes": "the number of F groups on the centre", "about": "These values are gathered from the members' own records, and the series may have further members that aren't given here. A pair of members is compared in the methods that have both. The methods disagree on it if two put it in opposite orders, each by more than any stated margin, and it's otherwise too close to tell if one is within that margin. Signs are counted likewise. A percentage is null where the mean size is within the margin. Agreement between methods doesn't show that they're right.", "quantities": [{"quantity": "the free-energy barrier at 25 °C, in kJ/mol, as the largest rise from the separate reactants, their complex or an intermediate", "methods_and_checks": ["Each cluster is a free molecule, whose name gives the bond that breaks after a dash, or as atoms 1 and 2 of its SMILES, and one step's rate isn't a film's etch rate. The functionals' values are def2-TZVPD single points by PySCF 2.15.1, in SMD water unless another continuum is named, on B3LYP-D4's structures, which a learned potential proposed, and with B3LYP-D4's vibrations. Any CCSD(T) is Psi4 1.11's DLPNO, with MP2's correction to the basis limit and ωB97M-V's solvation. The separate reactants are the cluster alone, and the etchant with its waters, each at 1 mol/L but for water, which is pure. Every method's barrier is along the path whose top is the lowest found by ωB97M-V, though it may start from a minimum beside that path, and every method's highest free energy is on that same path, which needn't be the lowest by the other methods. These calculations missed their check against measurements. ωB97M-V's barriers are 13 kJ/mol (17%) off on average for molecules in water, and order 49 of 53 clearly different pairs rightly, but its differences are about as far off as the measured ones are large. Against films' etch rates it's 27 kJ/mol (30%) off for Si, Ge and their compounds, and 44 (54%) too low for metals' oxides. It orders only 24 of 35 clear pairs of films rightly, and wrongly makes nitride faster than silica in dilute HF, and Ge slower than Si in H₂O₂."], "members": [{"member": "Si(OH)₃–OSiH₃", "note": "Associative.", "ωB97M-V": 78.6, "PBE0-D3(BJ)": 74.7, "r²SCAN-D4": 72.5, "LC-ωPBE-D3(BJ)": 74.5, "CCSD(T)": 85.0, "ωB97M-V in C-PCM": 76.1}, {"member": "Si(OH)₂F–OSiH₃", "note": "Associative.", "ωB97M-V": 59.8, "PBE0-D3(BJ)": 56.4, "r²SCAN-D4": 54.4, "LC-ωPBE-D3(BJ)": 55.7, "CCSD(T)": 67.4, "ωB97M-V in C-PCM": 58.0}, {"member": "Si(OH)F₂–OSiH₃", "note": "Associative.", "ωB97M-V": 54.4, "PBE0-D3(BJ)": 53.9, "r²SCAN-D4": 51.4, "LC-ωPBE-D3(BJ)": 53.8, "CCSD(T)": 62.8, "ωB97M-V in C-PCM": 53.1}, {"member": "SiF₃–OSiH₃", "note": "Associative.", "ωB97M-V": 56.0, "PBE0-D3(BJ)": 57.3, "r²SCAN-D4": 53.5, "LC-ωPBE-D3(BJ)": 58.3, "CCSD(T)": 62.0, "ωB97M-V in C-PCM": 55.9}], "agreement": {"margin": 4.0, "all methods": {"on_each_member's_sign": {"agree": 4, "disagree": 0}, "on_each_pair's_order": {"agree": 3, "disagree": 0, "too_close_to_tell": 3}}, "PBE0-D3(BJ) against ωB97M-V": {"on_each_member's_sign": {"agree": 4, "disagree": 0}, "on_each_pair's_order": {"agree": 3, "disagree": 0, "too_close_to_tell": 3}, "mean_difference": -1.62, "mean_absolute_difference_as_percent_of_the_mean_size": 3.7, "mean_absolute_difference_in_changes_between_members_as_percent_of_their_mean_size": 24.2}, "r²SCAN-D4 against ωB97M-V": {"on_each_member's_sign": {"agree": 4, "disagree": 0}, "on_each_pair's_order": {"agree": 3, "disagree": 0, "too_close_to_tell": 3}, "mean_difference": -4.25, "mean_absolute_difference_as_percent_of_the_mean_size": 6.8, "mean_absolute_difference_in_changes_between_members_as_percent_of_their_mean_size": 17.3}, "LC-ωPBE-D3(BJ) against ωB97M-V": {"on_each_member's_sign": {"agree": 4, "disagree": 0}, "on_each_pair's_order": {"agree": 3, "disagree": 0, "too_close_to_tell": 3}, "mean_difference": -1.62, "mean_absolute_difference_as_percent_of_the_mean_size": 4.5, "mean_absolute_difference_in_changes_between_members_as_percent_of_their_mean_size": 29.7}, "CCSD(T) against ωB97M-V": {"on_each_member's_sign": {"agree": 4, "disagree": 0}, "on_each_pair's_order": {"agree": 4, "disagree": 0, "too_close_to_tell": 2}, "mean_difference": 7.1, "mean_absolute_difference_as_percent_of_the_mean_size": 11.4, "mean_absolute_difference_in_changes_between_members_as_percent_of_their_mean_size": 11.0}, "ωB97M-V in C-PCM against ωB97M-V": {"on_each_member's_sign": {"agree": 4, "disagree": 0}, "on_each_pair's_order": {"agree": 4, "disagree": 0, "too_close_to_tell": 2}, "mean_difference": -1.42, "mean_absolute_difference_as_percent_of_the_mean_size": 2.3, "mean_absolute_difference_in_changes_between_members_as_percent_of_their_mean_size": 10.1}}}, {"quantity": "the path's highest free energy above the separate reactants at 25 °C, in kJ/mol", "methods_and_checks": ["Each cluster is a free molecule, whose name gives the bond that breaks after a dash, or as atoms 1 and 2 of its SMILES, and one step's rate isn't a film's etch rate. The functionals' values are def2-TZVPD single points by PySCF 2.15.1, in SMD water unless another continuum is named, on B3LYP-D4's structures, which a learned potential proposed, and with B3LYP-D4's vibrations. Any CCSD(T) is Psi4 1.11's DLPNO, with MP2's correction to the basis limit and ωB97M-V's solvation. The separate reactants are the cluster alone, and the etchant with its waters, each at 1 mol/L but for water, which is pure. Every method's barrier is along the path whose top is the lowest found by ωB97M-V, though it may start from a minimum beside that path, and every method's highest free energy is on that same path, which needn't be the lowest by the other methods. These calculations missed their check against measurements. ωB97M-V's barriers are 13 kJ/mol (17%) off on average for molecules in water, and order 49 of 53 clearly different pairs rightly, but its differences are about as far off as the measured ones are large. Against films' etch rates it's 27 kJ/mol (30%) off for Si, Ge and their compounds, and 44 (54%) too low for metals' oxides. It orders only 24 of 35 clear pairs of films rightly, and wrongly makes nitride faster than silica in dilute HF, and Ge slower than Si in H₂O₂."], "members": [{"member": "Si(OH)₃–OSiH₃", "ωB97M-V": 78.6, "PBE0-D3(BJ)": 74.7, "r²SCAN-D4": 72.5, "LC-ωPBE-D3(BJ)": 74.5, "CCSD(T)": 85.0, "ωB97M-V in C-PCM": 76.1}, {"member": "Si(OH)₂F–OSiH₃", "ωB97M-V": 59.8, "PBE0-D3(BJ)": 56.4, "r²SCAN-D4": 54.4, "LC-ωPBE-D3(BJ)": 55.7, "CCSD(T)": 67.4, "ωB97M-V in C-PCM": 58.0}, {"member": "Si(OH)F₂–OSiH₃", "ωB97M-V": 54.4, "PBE0-D3(BJ)": 53.9, "r²SCAN-D4": 51.4, "LC-ωPBE-D3(BJ)": 53.8, "CCSD(T)": 62.8, "ωB97M-V in C-PCM": 53.1}, {"member": "SiF₃–OSiH₃", "ωB97M-V": 56.0, "PBE0-D3(BJ)": 57.3, "r²SCAN-D4": 53.5, "LC-ωPBE-D3(BJ)": 58.3, "CCSD(T)": 62.0, "ωB97M-V in C-PCM": 55.9}], "agreement": {"margin": 4.0, "all methods": {"on_each_member's_sign": {"agree": 4, "disagree": 0}, "on_each_pair's_order": {"agree": 3, "disagree": 0, "too_close_to_tell": 3}}, "PBE0-D3(BJ) against ωB97M-V": {"on_each_member's_sign": {"agree": 4, "disagree": 0}, "on_each_pair's_order": {"agree": 3, "disagree": 0, "too_close_to_tell": 3}, "mean_difference": -1.62, "mean_absolute_difference_as_percent_of_the_mean_size": 3.7, "mean_absolute_difference_in_changes_between_members_as_percent_of_their_mean_size": 24.2}, "r²SCAN-D4 against ωB97M-V": {"on_each_member's_sign": {"agree": 4, "disagree": 0}, "on_each_pair's_order": {"agree": 3, "disagree": 0, "too_close_to_tell": 3}, "mean_difference": -4.25, "mean_absolute_difference_as_percent_of_the_mean_size": 6.8, "mean_absolute_difference_in_changes_between_members_as_percent_of_their_mean_size": 17.3}, "LC-ωPBE-D3(BJ) against ωB97M-V": {"on_each_member's_sign": {"agree": 4, "disagree": 0}, "on_each_pair's_order": {"agree": 3, "disagree": 0, "too_close_to_tell": 3}, "mean_difference": -1.62, "mean_absolute_difference_as_percent_of_the_mean_size": 4.5, "mean_absolute_difference_in_changes_between_members_as_percent_of_their_mean_size": 29.7}, "CCSD(T) against ωB97M-V": {"on_each_member's_sign": {"agree": 4, "disagree": 0}, "on_each_pair's_order": {"agree": 4, "disagree": 0, "too_close_to_tell": 2}, "mean_difference": 7.1, "mean_absolute_difference_as_percent_of_the_mean_size": 11.4, "mean_absolute_difference_in_changes_between_members_as_percent_of_their_mean_size": 11.0}, "ωB97M-V in C-PCM against ωB97M-V": {"on_each_member's_sign": {"agree": 4, "disagree": 0}, "on_each_pair's_order": {"agree": 4, "disagree": 0, "too_close_to_tell": 2}, "mean_difference": -1.42, "mean_absolute_difference_as_percent_of_the_mean_size": 2.3, "mean_absolute_difference_in_changes_between_members_as_percent_of_their_mean_size": 10.1}}}, {"quantity": "the free energy of the whole reaction with the neutral reagent, between separate molecules with no explicit water at 25 °C, in kJ/mol", "methods_and_checks": ["Each cluster is a free molecule, whose name gives the bond that breaks after a dash, or as atoms 1 and 2 of its SMILES, and one step's rate isn't a film's etch rate. The functionals' values are def2-TZVPD single points by PySCF 2.15.1, in SMD water unless another continuum is named, on B3LYP-D4's structures, which a learned potential proposed, and with B3LYP-D4's vibrations. Any CCSD(T) is Psi4 1.11's DLPNO, with MP2's correction to the basis limit and ωB97M-V's solvation. The separate reactants are the cluster alone, and the etchant with its waters, each at 1 mol/L but for water, which is pure.", "Against eight measured equilibria, ωB97M-V's net reactions are 28 kJ/mol (109%) too favourable for the four in which HF replaces a borate's OH, and 6 (47%) off on average for the rest."], "members": [{"member": "Si(OH)₃–OSiH₃", "ωB97M-V": 12.1, "PBE0-D3(BJ)": 12.0, "r²SCAN-D4": 12.3, "LC-ωPBE-D3(BJ)": 12.2, "CCSD(T)": 12.9, "ωB97M-V in C-PCM": 11.0}, {"member": "Si(OH)₂F–OSiH₃", "ωB97M-V": 17.0, "PBE0-D3(BJ)": 16.9, "r²SCAN-D4": 16.9, "LC-ωPBE-D3(BJ)": 16.7, "CCSD(T)": 17.7, "ωB97M-V in C-PCM": 18.8}, {"member": "Si(OH)F₂–OSiH₃", "ωB97M-V": 23.0, "PBE0-D3(BJ)": 22.6, "r²SCAN-D4": 22.3, "LC-ωPBE-D3(BJ)": 23.1, "CCSD(T)": 23.3, "ωB97M-V in C-PCM": 24.6}, {"member": "SiF₃–OSiH₃", "ωB97M-V": 25.9, "PBE0-D3(BJ)": 25.7, "r²SCAN-D4": 24.9, "LC-ωPBE-D3(BJ)": 26.6, "CCSD(T)": 26.6, "ωB97M-V in C-PCM": 27.4}], "agreement": {"margin": 4.0, "all methods": {"on_each_member's_sign": {"agree": 4, "disagree": 0}, "on_each_pair's_order": {"agree": 5, "disagree": 0, "too_close_to_tell": 1}}, "PBE0-D3(BJ) against ωB97M-V": {"on_each_member's_sign": {"agree": 4, "disagree": 0}, "on_each_pair's_order": {"agree": 5, "disagree": 0, "too_close_to_tell": 1}, "mean_difference": -0.2, "mean_absolute_difference_as_percent_of_the_mean_size": 1.0, "mean_absolute_difference_in_changes_between_members_as_percent_of_their_mean_size": 2.1}, "r²SCAN-D4 against ωB97M-V": {"on_each_member's_sign": {"agree": 4, "disagree": 0}, "on_each_pair's_order": {"agree": 5, "disagree": 0, "too_close_to_tell": 1}, "mean_difference": -0.4, "mean_absolute_difference_as_percent_of_the_mean_size": 2.6, "mean_absolute_difference_in_changes_between_members_as_percent_of_their_mean_size": 8.9}, "LC-ωPBE-D3(BJ) against ωB97M-V": {"on_each_member's_sign": {"agree": 4, "disagree": 0}, "on_each_pair's_order": {"agree": 5, "disagree": 0, "too_close_to_tell": 1}, "mean_difference": 0.15, "mean_absolute_difference_as_percent_of_the_mean_size": 1.5, "mean_absolute_difference_in_changes_between_members_as_percent_of_their_mean_size": 6.3}, "CCSD(T) against ωB97M-V": {"on_each_member's_sign": {"agree": 4, "disagree": 0}, "on_each_pair's_order": {"agree": 5, "disagree": 0, "too_close_to_tell": 1}, "mean_difference": 0.625, "mean_absolute_difference_as_percent_of_the_mean_size": 3.2, "mean_absolute_difference_in_changes_between_members_as_percent_of_their_mean_size": 3.2}, "ωB97M-V in C-PCM against ωB97M-V": {"on_each_member's_sign": {"agree": 4, "disagree": 0}, "on_each_pair's_order": {"agree": 5, "disagree": 0, "too_close_to_tell": 1}, "mean_difference": 0.95, "mean_absolute_difference_as_percent_of_the_mean_size": 7.7, "mean_absolute_difference_in_changes_between_members_as_percent_of_their_mean_size": 18.6}}}]}